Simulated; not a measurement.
{"series": "As on O's site in ZnO, at each charge, as a scatterer of heat", "what_changes": "the charge", "about": "These values are gathered from the members' own records, and the series may have further members that aren't given here. A pair of members is compared in the methods that have both. The methods disagree on it if two put it in opposite orders, each by more than any stated margin, and it's otherwise too close to tell if one is within that margin. Signs are counted likewise. A percentage is null where the mean size is within the margin. Agreement between methods doesn't show that they're right.", "quantities": [{"quantity": "the thermal resistivity that 1e20 defects per cm³ add at 300 K, in m K/kW", "methods_and_checks": ["Each value is from VASP's force constants in that method, our T-matrix for one defect, and phono3py's Boltzmann equation, with our own sum over the three lowest branches. HSE06 and PBEsol take part of their force constants from r²SCAN, so the three aren't independent. Scattering by free carriers is left out, and for dopants that give them the measured added resistivity is typically four times r²SCAN's. For other impurities r²SCAN's is typically off by a factor of 1.6, either way. Both missed our pass mark of 1.5. Defects nearly always lower the conductivity, so the tally of signs says little here."], "members": [{"member": "a charge of 0", "r²SCAN": 22.3, "HSE06": 23.4, "PBEsol": 23.6}, {"member": "a charge of −1", "r²SCAN": 16.6, "HSE06": 15.3, "PBEsol": 18.3}], "agreement": {"all methods": {"on_each_member's_sign": {"agree": 2, "disagree": 0}, "on_each_pair's_order": {"agree": 1, "disagree": 0}}, "HSE06 against r²SCAN": {"on_each_member's_sign": {"agree": 2, "disagree": 0}, "on_each_pair's_order": {"agree": 1, "disagree": 0}, "mean_difference": -0.1, "mean_absolute_difference_as_percent_of_the_mean_size": 6.2, "mean_absolute_difference_in_changes_between_members_as_percent_of_their_mean_size": 42.1}, "PBEsol against r²SCAN": {"on_each_member's_sign": {"agree": 2, "disagree": 0}, "on_each_pair's_order": {"agree": 1, "disagree": 0}, "mean_difference": 1.5, "mean_absolute_difference_as_percent_of_the_mean_size": 7.7, "mean_absolute_difference_in_changes_between_members_as_percent_of_their_mean_size": 7.0}}}, {"quantity": "the fall in the conductivity, as a mean over directions, at 300 K with 1e20 defects per cm³, in per cent", "methods_and_checks": ["Each value is from VASP's force constants in that method, our T-matrix for one defect, and phono3py's Boltzmann equation, with our own sum over the three lowest branches. HSE06 and PBEsol take part of their force constants from r²SCAN, so the three aren't independent. Scattering by free carriers is left out, and for dopants that give them the measured added resistivity is typically four times r²SCAN's. For other impurities r²SCAN's is typically off by a factor of 1.6, either way. Both missed our pass mark of 1.5. Defects nearly always lower the conductivity, so the tally of signs says little here."], "members": [{"member": "a charge of 0", "r²SCAN": 50.5, "HSE06": 54.7, "PBEsol": 50.9}, {"member": "a charge of −1", "r²SCAN": 43.1, "HSE06": 44.1, "PBEsol": 44.5}], "agreement": {"margin": 1.0, "all methods": {"on_each_member's_sign": {"agree": 2, "disagree": 0}, "on_each_pair's_order": {"agree": 1, "disagree": 0}}, "HSE06 against r²SCAN": {"on_each_member's_sign": {"agree": 2, "disagree": 0}, "on_each_pair's_order": {"agree": 1, "disagree": 0}, "mean_difference": 2.6, "mean_absolute_difference_as_percent_of_the_mean_size": 5.6, "mean_absolute_difference_in_changes_between_members_as_percent_of_their_mean_size": 43.2}, "PBEsol against r²SCAN": {"on_each_member's_sign": {"agree": 2, "disagree": 0}, "on_each_pair's_order": {"agree": 1, "disagree": 0}, "mean_difference": 0.9, "mean_absolute_difference_as_percent_of_the_mean_size": 1.9, "mean_absolute_difference_in_changes_between_members_as_percent_of_their_mean_size": 13.5}}}, {"quantity": "the guest's mean stiffness against being moved alone, as a change in per cent from that of the atom that it replaces", "methods_and_checks": ["Each value is from VASP's force constants in that method, our T-matrix for one defect, and phono3py's Boltzmann equation, with our own sum over the three lowest branches. HSE06 and PBEsol take part of their force constants from r²SCAN, so the three aren't independent. Scattering by free carriers is left out, and for dopants that give them the measured added resistivity is typically four times r²SCAN's. For other impurities r²SCAN's is typically off by a factor of 1.6, either way. Both missed our pass mark of 1.5."], "members": [{"member": "a charge of 0", "r²SCAN": -7.0, "HSE06": -12.0, "PBEsol": -7.0}, {"member": "a charge of −1", "r²SCAN": 20.0, "HSE06": 20.0, "PBEsol": 17.0}], "agreement": {"margin": 2.0, "all methods": {"on_each_member's_sign": {"agree": 2, "disagree": 0}, "on_each_pair's_order": {"agree": 1, "disagree": 0}}, "HSE06 against r²SCAN": {"on_each_member's_sign": {"agree": 2, "disagree": 0}, "on_each_pair's_order": {"agree": 1, "disagree": 0}, "mean_difference": -2.5, "mean_absolute_difference_as_percent_of_the_mean_size": 18.5, "mean_absolute_difference_in_changes_between_members_as_percent_of_their_mean_size": 18.5}, "PBEsol against r²SCAN": {"on_each_member's_sign": {"agree": 2, "disagree": 0}, "on_each_pair's_order": {"agree": 1, "disagree": 0}, "mean_difference": -1.5, "mean_absolute_difference_as_percent_of_the_mean_size": 11.1, "mean_absolute_difference_in_changes_between_members_as_percent_of_their_mean_size": 11.1}}}]}